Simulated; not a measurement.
{"series": "Guests making the same hops into vacancies of amorphous Ru₅₀Ti₅₀, in which only the guest changes", "guest": "Nb", "host": "amorphous Ru₅₀Ti₅₀", "what": "One Nb atom on a site of Ru or Ti, hopping into a vacancy of that site's element beside it. A real glass needn't diffuse by vacancies, which can close up, above all when it's warm.", "method": "Plane-wave PAW DFT in our DFT code, in neutral cells at the host's own lattice, with a Gaussian smearing of 0.1 eV and no vibrational terms. r²SCAN relaxed the atoms to about 0.025 eV/Å, and ran climbing-image elastic bands to 0.06, at the one k-point (¼, ¼, ¼) and without the program's default test that a top has only one unstable direction. Its energies are single points with a search for lower electronic states, on a shifted 2×2×2 mesh, with a smooth cutoff centred on 510 eV, and are extrapolated to no smearing. PBEsol and RPBE have the same structures, scaled to the host's volume in that functional, with no relaxation or search of their own, so a very low barrier can come out negative. They start from r²SCAN's state, or for a foreign guest from V to Ni afresh, with a moment on it.", "search": "The learned potential PET-MAD-S 1.6 tried 24 random vacancies, each with up to three of its nearest like atoms. 20 stayed open at both ends of a hop with a barrier, and each took its easiest such hop. r²SCAN ran 12 of them for the host's own atom, and these are among those that it confirmed. So they aren't a fair sample of all its sites, and probably favour that atom over a guest. A guest starts from that atom's band. The potential also relaxed three bowed paths for it, and r²SCAN ran the lowest that went another way, if that was about as low. Other neighbours' hops, and the vacancy's way back round the guest, weren't tried.", "definitions": "The substitution energy is that of exchanging a host atom for the guest, with both elements as reservoirs. It and the binding count from any lower state to which the host relaxed once its atom was put back (host_settled_by_eV). A vacancy's formation energy is against its own element too. The binding is positive where the guest makes the vacancy cheaper to form. The barrier is the path's top over its start. The activation over the host's own atom is the guest's barrier, less that atom's on the same hop and less the binding. An element's reference is its crystal, relaxed in each functional: body-centred cubic Nb; hexagonal close-packed Ru; hexagonal close-packed Ti. A rate is (kT/h) exp(−barrier/kT), with that prefactor assumed, for a guest that is already at the start. It ignores the hop back, and so is no rate of diffusion. Neighbours lie within 0.45 Å of the sum of the two covalent radii. Charges and volumes are Bader's, and are null where the program warned of unstable basins at or beside the guest, and for Be, whose charges proved erratic. Moments are Hirshfeld's, and in a host that is otherwise no magnet a small one on the cell alone may be an artefact. atoms_near lists those within 3.6 Å of the guest, by their x, y and z from it in Å. band is at the one k-point, and gives each image's distance of the guest from its start in Å, and its energy in eV. Of the other bands, an unfinished one was usually stopped as too high, so its top is no saddle, and one to no well ends under 0.05 eV below its top. band's_warnings are the program's own codes. estimated_change_at_a_relaxed_volume_eV comes from the pressures and the bulk modulus, and isn't included in any value.", "lab_check": "This missed its check. In 14 cases in glasses of metals alone, changes between guests in the main method's mean activation over the host's own atom were set against those in measured activation energies of diffusion (Hahn et al., 1987; Dörner and Mehrer, 1991; Sharma et al., 1994; Faupel et al., 2003). They were off by a mean of 0.28 eV, or 99% of their measured size, and 3 of the 6 over 0.3 eV had the right sign. No barrier, binding, substitution energy or vacancy's energy was checked by itself.", "known_errors": "Sites differ, and one guest's barriers in one host scatter by a median 60% of their mean. A missed path leaves a barrier too high. Twice as many bowed paths from another seed moved 48 barriers by a mean of 0.000 eV (0.0% of their mean size). Going from the one k-point to the mesh moved 1309 barriers of voids and vacancies by a mean of 0.05 eV (5% of their mean size), and a 3×3×3 mesh then moved 16 voids' barriers by a mean of 0.02 eV (1% of their mean size). VASP's r²SCAN, on the same structures, differed from 23 barriers by a mean of 0.005 eV (0.5% of their mean size). The test of a top's order left 13 voids' barriers unchanged, 12 of them in metallic glasses. Three more, in trial cells of nitrides, gave no comparison, as the repeat found a lower start. No larger cell was tried.", "the_host": {"cells": "3 periodic cells with no surface, chosen from four or five for a low energy and no strong Bragg peak, though so small a cell can be partly ordered or demixed. Learned potentials quenched them from the melt (NEP89, under 1 GPa, at about 100 K/ps; PET-MAD-S 1.6 at about 100 and 2000 K/ps). The learned PET-MAD-S 1.6 annealed each briefly and kept whichever of 510 or more local disturbances, swaps of unlike atoms among them, lowered it, and r²SCAN relaxed it to about zero stress. Such a glass can still settle further, and a deposited film can be more porous, less pure or crystalline.", "atoms_in_a_cell": {"Ru": 50, "Ti": 50}, "in_r²SCAN_without_spin": {"density_g_cm3": 8.17, "one_cell's_rough_bulk_modulus_GPa": 200, "states_at_the_Fermi_level_per_eV_and_atom": 0.7, "mean_Bader_charges_e": {"Ru": -1.29, "Ti": 1.29}}}, "over_the_hops": {"on_Ru_sites": {"substitution_energy_eV": {"count": 3, "mean": {"r²SCAN": 0.76, "PBEsol": 0.68, "RPBE": 0.67}, "r²SCAN's_range": [1.26], "r²SCAN's_standard_error": 0.37, "methods'_agreement_beyond_0.05_eV": {"on_each_member's_sign": {"agree": 2, "disagree": 0, "too_close_to_tell": 1}, "on_each_pair's_order": {"agree": 3, "disagree": 0}}}, "binding_to_the_vacancy_eV": {"count": 3, "mean": {"r²SCAN": -0.18, "PBEsol": -0.16, "RPBE": -0.2}, "r²SCAN's_range": [-0.36, -0.09], "r²SCAN's_standard_error": 0.09, "methods'_agreement_beyond_0.05_eV": {"on_each_member's_sign": {"agree": 3, "disagree": 0}, "on_each_pair's_order": {"agree": 2, "disagree": 0, "too_close_to_tell": 1}}}, "barrier_eV": {"count": 2, "mean": {"r²SCAN": 0.55, "PBEsol": 0.5, "RPBE": 0.5}, "r²SCAN's_range": [0.44, 0.66], "r²SCAN's_standard_error": 0.11, "methods'_agreement_beyond_0.05_eV": {"on_each_member's_sign": {"agree": 2, "disagree": 0}, "on_each_pair's_order": {"agree": 1, "disagree": 0}}}, "activation_over_the_host's_own_atom_eV": {"count": 2, "mean": {"PBEsol": 0.01, "RPBE": 0.08}, "r²SCAN's_range": [0.28], "r²SCAN's_standard_error": 0.24, "methods'_agreement_beyond_0.05_eV": {"on_each_member's_sign": {"agree": 2, "disagree": 0}, "on_each_pair's_order": {"agree": 1, "disagree": 0}}}}, "on_Ti_sites": {"substitution_energy_eV": {"count": 1, "mean": {"r²SCAN": 0.64, "PBEsol": 0.63, "RPBE": 0.56}, "methods'_agreement_beyond_0.05_eV": {"on_each_member's_sign": {"agree": 1, "disagree": 0}}}, "binding_to_the_vacancy_eV": {"count": 1, "mean": {"r²SCAN": -0.05, "PBEsol": -0.05, "RPBE": -0.03}, "methods'_agreement_beyond_0.05_eV": {"on_each_member's_sign": {"agree": 0, "disagree": 0, "too_close_to_tell": 1}}}, "barrier_eV": {"count": 1, "mean": {"r²SCAN": 1.14, "PBEsol": 1.07, "RPBE": 1.05}, "methods'_agreement_beyond_0.05_eV": {"on_each_member's_sign": {"agree": 1, "disagree": 0}}}, "activation_over_the_host's_own_atom_eV": {"count": 1, "mean": {"PBEsol": 0.18}, "methods'_agreement_beyond_0.05_eV": {"on_each_member's_sign": {"agree": 1, "disagree": 0}}}}}, "hops": [{"hop": 1, "cell": 1, "between_sites_of": "Ru", "no_barrier": "From both sites the guest relaxed to within 1 Å of one place, so it makes no hop between them.", "substitution_energy_eV": {"r²SCAN": 0.99, "PBEsol": 0.88, "RPBE": 0.88}, "binding_to_the_vacancy_eV": {"r²SCAN": -0.09, "PBEsol": -0.11, "RPBE": -0.12}, "barrier_of_the_host's_own_atom_eV": {"r²SCAN": 0.7, "RPBE": 0.68}, "vacancy's_formation_energy_with_no_guest_eV": {"r²SCAN": 1.43, "PBEsol": 1.34, "RPBE": 1.22}, "in_r²SCAN": {"with_no_vacancy": {"distance_from_the_site_Å": 0.3, "neighbours": {"Ru": {"count": 5, "shortest_Å": 2.49, "mean_Å": 2.96}, "Ti": {"count": 8, "shortest_Å": 2.62, "mean_Å": 2.88}}, "charge_e": -0.15, "volume_Å³": 19.3, "moment_μB": 0.0}, "at_the_start": {"neighbours": {"Ru": {"count": 2, "shortest_Å": 2.5, "mean_Å": 2.55}, "Ti": {"count": 9, "shortest_Å": 2.73, "mean_Å": 2.96}}, "charge_e": -0.49, "volume_Å³": 22.5, "moment_μB": 0.0, "atoms_near": "Ru 1.49 -1.94 -0.52; Ru 2.46 0.69 0.49; Ti -2.45 -0.97 -0.72; Ti 0.37 1.76 2.17; Ti -1.90 -0.31 2.08; Ti -0.26 -1.61 -2.44; Ti 2.07 0.23 -2.10; Ti -0.83 1.39 -2.52; Ti 0.53 3.00 -0.35; Ti -0.67 -3.02 0.42; Ti -2.39 1.96 0.57"}}}, {"hop": 2, "cell": 1, "between_sites_of": "Ru", "barrier_eV": {"r²SCAN": 0.66, "PBEsol": 0.7, "RPBE": 0.65}, "end_over_start_eV": {"r²SCAN": 0.3, "PBEsol": 0.35, "RPBE": 0.3}, "substitution_energy_eV": {"r²SCAN": 1.26, "PBEsol": 1.13, "RPBE": 1.12}, "binding_to_the_vacancy_eV": {"r²SCAN": -0.36, "PBEsol": -0.27, "RPBE": -0.35}, "activation_over_the_host's_own_atom_eV": {"r²SCAN": 0.28, "PBEsol": 0.28}, "barrier_of_the_host's_own_atom_eV": {"r²SCAN": 0.74, "PBEsol": 0.69, "RPBE": 0.67}, "vacancy's_formation_energy_with_no_guest_eV": {"r²SCAN": 1.45, "PBEsol": 1.38, "RPBE": 1.3}, "log10_of_the_hop's_rate_per_s": {"100 °C": {"r²SCAN": 3.9, "PBEsol": 3.4, "RPBE": 4.1, "spread": 0.7}, "400 °C": {"r²SCAN": 8.2, "PBEsol": 7.9, "RPBE": 8.3, "spread": 0.4}}, "in_r²SCAN": {"with_no_vacancy": {"distance_from_the_site_Å": 0.1, "neighbours": {"Ru": {"count": 5, "shortest_Å": 2.56, "mean_Å": 2.92}, "Ti": {"count": 7, "shortest_Å": 2.68, "mean_Å": 2.77}}, "charge_e": -0.11, "volume_Å³": 18.9, "moment_μB": 0.0}, "at_the_start": {"neighbours": {"Ru": {"count": 4, "shortest_Å": 2.9, "mean_Å": 3.19}, "Ti": {"count": 8, "shortest_Å": 2.63, "mean_Å": 2.82}}, "charge_e": -0.65, "volume_Å³": 23.0, "moment_μB": 0.0, "atoms_near": "Ti 2.62 0.17 0.05; Ti -1.47 2.09 0.74; Ti -2.33 -0.83 1.08; Ti 0.65 -1.90 1.81; Ti 0.78 1.54 -2.11; Ti 0.48 -2.54 -1.20; Ru -0.61 -0.67 -2.75; Ti -2.47 0.13 -1.61; Ru 1.92 2.57 0.01; Ru -2.08 -2.36 -0.91; Ti -0.71 0.58 3.18; Ru 2.10 -0.87 -2.49"}, "at_the_top": {"neighbours": {"Ru": {"count": 2, "shortest_Å": 2.84, "mean_Å": 3.17}, "Ti": {"count": 8, "shortest_Å": 2.52, "mean_Å": 2.88}}, "charge_e": -0.72, "volume_Å³": 24.3, "moment_μB": 0.0, "atoms_near": "Ti 2.31 -0.20 -0.99; Ti -1.81 1.87 -0.17; Ti 0.40 -2.46 0.96; Ti -1.22 0.48 2.45; Ru 1.49 2.27 -0.84; Ti -2.67 -1.01 0.20; Ti 0.40 2.70 1.47; Ti 0.30 1.17 -2.87; Ti 0.04 -2.66 -2.07; Ru 3.01 1.20 1.33"}, "moving_most_across_the_top": "the guest", "at_the_end": {"neighbours": {"Ru": {"count": 4, "shortest_Å": 2.87, "mean_Å": 3.18}, "Ti": {"count": 9, "shortest_Å": 2.55, "mean_Å": 2.93}}, "charge_e": -0.57, "volume_Å³": 22.7, "moment_μB": 0.0}, "jump_Å": 1.72, "neighbours_left_behind": 5, "other_atoms_that_moved_over_1_Å": [], "band": [[0.0, 0.0], [0.2, 0.07], [0.6, 0.35], [1.0], [1.3, 0.47], [1.6, 0.32], [1.7, 0.28]], "moved_with_spin": false, "rise_in_the_cell's_pressure_from_start_to_top_GPa": 0.18, "estimated_change_at_a_relaxed_volume_eV": {"barrier": 0.0}}}, {"hop": 3, "cell": 2, "between_sites_of": "Ru", "barrier_eV": {"r²SCAN": 0.44, "PBEsol": 0.3, "RPBE": 0.35}, "end_over_start_eV": {"r²SCAN": -0.07, "PBEsol": -0.13, "RPBE": -0.09}, "substitution_energy_eV": {"r²SCAN": 0.04, "PBEsol": 0.02, "RPBE": -0.01}, "binding_to_the_vacancy_eV": {"r²SCAN": -0.09, "PBEsol": -0.1, "RPBE": -0.12}, "activation_over_the_host's_own_atom_eV": {"PBEsol": -0.26, "RPBE": -0.18}, "vacancy's_formation_energy_with_no_guest_eV": {"PBEsol": 1.84, "RPBE": 1.68}, "log10_of_the_hop's_rate_per_s": {"100 °C": {"r²SCAN": 6.9, "PBEsol": 8.9, "RPBE": 8.1, "spread": 2.0}, "400 °C": {"r²SCAN": 9.8, "PBEsol": 10.9, "RPBE": 10.5, "spread": 1.1}}, "in_r²SCAN": {"with_no_vacancy": {"distance_from_the_site_Å": 0.3, "neighbours": {"Ru": {"count": 8, "shortest_Å": 2.52, "mean_Å": 2.75}, "Ti": {"count": 5, "shortest_Å": 2.79, "mean_Å": 2.95}}, "charge_e": 0.88, "volume_Å³": 14.2, "moment_μB": 0.0}, "at_the_start": {"neighbours": {"Ru": {"count": 7, "shortest_Å": 2.49, "mean_Å": 2.75}, "Ti": {"count": 5, "shortest_Å": 2.8, "mean_Å": 2.96}}, "charge_e": 0.84, "volume_Å³": 15.0, "moment_μB": 0.0, "cell's_moment_μB": 1.1, "atoms_near": "Ru -2.34 -0.81 0.29; Ru 0.52 1.56 -1.96; Ru -0.42 -2.65 0.22; Ru 2.60 0.82 0.25; Ru -1.28 1.24 2.16; Ti -1.68 0.07 -2.25; Ti 0.75 2.69 0.43; Ti 1.06 0.32 2.60; Ru 0.65 -1.47 -2.34; Ti 2.01 -2.09 -0.04; Ru -1.16 -1.43 2.58; Ti 2.64 -0.05 -2.18"}, "at_the_top": {"neighbours": {"Ru": {"count": 7, "shortest_Å": 2.48, "mean_Å": 3.02}, "Ti": {"count": 6, "shortest_Å": 2.56, "mean_Å": 2.96}}, "charge_e": 0.53, "volume_Å³": 17.6, "moment_μB": 0.0, "atoms_near": "Ru -1.48 -1.99 0.09; Ti 2.01 1.59 0.07; Ru -1.18 -0.04 2.29; Ru 1.40 0.24 -2.25; Ti -0.63 -1.39 -2.39; Ti -2.93 -0.09 -0.34; Ti 1.73 -0.87 2.24; Ru 0.78 1.88 2.30; Ti -1.85 2.18 1.46; Ti -1.56 1.52 -2.39; Ru 0.45 2.88 -1.82; Ru -0.22 -2.63 2.24; Ru 3.44 -0.45 -0.05"}, "moving_most_across_the_top": "the guest", "at_the_end": {"neighbours": {"Ru": {"count": 6, "shortest_Å": 2.6, "mean_Å": 2.84}, "Ti": {"count": 7, "shortest_Å": 2.6, "mean_Å": 2.95}}, "charge_e": 0.42, "volume_Å³": 17.1, "moment_μB": 0.0}, "jump_Å": 2.29, "neighbours_left_behind": 6, "other_atoms_that_moved_over_1_Å": [], "band": [[0.0, 0.0], [0.0, 0.09], [0.2, 0.13], [0.4, 0.18], [0.8, 0.24], [1.2, 0.26], [1.6], [2.0, 0.22], [2.3, -0.05], [2.3, -0.11]], "moved_with_spin": false, "rise_in_the_cell's_pressure_from_start_to_top_GPa": -0.3, "estimated_change_at_a_relaxed_volume_eV": {"barrier": 0.0}}}, {"hop": 4, "cell": 3, "between_sites_of": "Ti", "end_over_start_eV": {"r²SCAN": -0.02, "PBEsol": 0.02, "RPBE": 0.0}, "substitution_energy_eV": {"r²SCAN": 0.64, "PBEsol": 0.63, "RPBE": 0.56}, "binding_to_the_vacancy_eV": {"r²SCAN": -0.05, "PBEsol": -0.05, "RPBE": -0.03}, "activation_over_the_host's_own_atom_eV": {"PBEsol": 0.18}, "vacancy's_formation_energy_with_no_guest_eV": {"r²SCAN": 2.28, "PBEsol": 2.26, "RPBE": 2.06}, "log10_of_the_hop's_rate_per_s": {"100 °C": {"r²SCAN": -2.5, "PBEsol": -1.5, "RPBE": -1.3, "spread": 1.2}, "400 °C": {"r²SCAN": 4.6, "PBEsol": 5.2, "RPBE": 5.3, "spread": 0.7}}, "in_r²SCAN": {"with_no_vacancy": {"distance_from_the_site_Å": 0.0, "neighbours": {"Ru": {"count": 7, "shortest_Å": 2.52, "mean_Å": 2.68}, "Ti": {"count": 6, "shortest_Å": 2.73, "mean_Å": 3.06}}, "charge_e": 0.94, "volume_Å³": 14.0, "moment_μB": 0.0}, "at_the_start": {"neighbours": {"Ru": {"count": 7, "shortest_Å": 2.5, "mean_Å": 2.62}, "Ti": {"count": 5, "shortest_Å": 2.8, "mean_Å": 3.1}}, "charge_e": 0.97, "volume_Å³": 13.8, "moment_μB": 0.0}, "at_the_top": {"neighbours": {"Ru": {"count": 9, "shortest_Å": 2.38, "mean_Å": 3.01}, "Ti": {"count": 4, "shortest_Å": 2.69, "mean_Å": 3.01}}, "charge_e": 0.79, "volume_Å³": 15.9, "moment_μB": 0.0, "atoms_near": "Ru -0.54 1.33 -1.90; Ru -1.16 -1.71 1.27; Ru 2.06 1.32 0.00; Ti 1.54 -0.23 2.20; Ti -2.79 0.37 -0.30; Ru 2.55 -1.32 -0.46; Ti -1.38 -2.21 -1.59; Ru 2.00 0.44 -2.48; Ru -0.91 0.86 2.97; Ti 1.39 -2.92 1.21; Ru 1.17 2.32 2.28; Ru -2.20 2.70 -0.17; Ru 0.34 3.49 -0.21"}, "moving_most_across_the_top": "the guest", "at_the_end": {"neighbours": {"Ru": {"count": 7, "shortest_Å": 2.5, "mean_Å": 2.61}, "Ti": {"count": 4, "shortest_Å": 2.77, "mean_Å": 2.95}}, "charge_e": 0.98, "volume_Å³": 13.7, "moment_μB": 0.0}, "jump_Å": 2.62, "neighbours_left_behind": 7, "other_atoms_that_moved_over_1_Å": [], "band": [[0.0, 0.0], [0.0, 0.02], [0.1, 0.05], [0.6], [1.2], [1.9, 0.94], [2.4, 0.46], [2.6, 0.22], [2.6], [2.6, 0.11]], "moved_with_spin": false, "rise_in_the_cell's_pressure_from_start_to_top_GPa": 0.07, "estimated_change_at_a_relaxed_volume_eV": {"barrier": 0.0}}}], "run_times": ["r²SCAN relaxations and elastic bands in our DFT code, for a hop into a vacancy, 4 runs (99 atoms): 27 to 46 s each on one H200.", "searches for lower electronic states, and single points in r²SCAN, PBEsol and RPBE, in our DFT code, 6 runs (99 to 100 atoms): 41 to 124 s each on one H200.", "a search for paths on the learned potential PET-MAD-S 1.6, 4 runs (99 atoms): 42 to 734 s each on 4 vCPUs (AMD EPYC).", "r²SCAN relaxations and elastic bands in our DFT code, for a hop into a vacancy, 4 runs (99 atoms): 22 to 51 s each on one H100.", "searches for lower electronic states, and single points in r²SCAN, PBEsol and RPBE, in our DFT code, 9 runs (99 to 100 atoms): 41 to 131 s each on one H100.", "r²SCAN relaxations in our DFT code, of a guest on the host's site, 4 runs (100 atoms): 180 to 328 s each on 8 vCPUs (AMD EPYC 9755, Intel Xeon 6975P-C).", "r²SCAN relaxation of an element's crystal in our DFT code, 3 runs (1 to 2 atoms): 9 to 12 s each on 8 vCPUs (AMD EPYC).", "PBEsol relaxation of an element's crystal in our DFT code, 3 runs (1 to 2 atoms): 7 to 9 s each on 8 vCPUs (AMD EPYC).", "RPBE relaxation of an element's crystal in our DFT code, 3 runs (1 to 2 atoms): 6 to 8 s each on 8 vCPUs (AMD EPYC)."]}